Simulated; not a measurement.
{"formula": "Cd2SiTe4", "space_group": "I-42m", "property": "effective masses", "method": {"name": "r²SCAN+rVV10 without spin–orbit coupling or phonons, as the bare bands' conductivity masses, averaged over each edge's carriers at 300 K", "program": "The DFT code and BoltzTraP2 26.3.1", "known_error": "In our tests against HSE06 with spin–orbit coupling, r²SCAN's mean masses were 8% off for the electrons of 12 semiconductors and 13% off for the holes of nine, which were mostly too light."}, "notes": ["A carrier's mass is the harmonic mean over directions.", "The distance to the next band is the least at one k-point, among the states within 0.1 eV of the edge.", "Spin–orbit coupling on its heavy atoms can change the masses markedly.", "Coordinates of k are in the reciprocal axes of the conventional cell.", "The remaining notes are on the crystal's structure and ground state.", "The gap in r²SCAN+rVV10 is typically 20 to 30% too narrow, by our tests.", "With spin–orbit coupling a gap in r²SCAN+rVV10 is usually too narrow, so it needn't be nearer the real one than the gap without."], "caution": "Some of these results are doubtful; see the notes after them.", "values": {"electron_mass_mₑ": 0.86, "electron_masses_by_direction_mₑ": {"in the ab plane": 0.82, "along c": 0.93}, "electron_density_of_states_mass_mₑ": 0.85, "effective_density_of_conduction_states_at_300_K_per_cm3": 2e+19, "conduction_bottom_at": "zone-boundary point k = (0, 0, 1)", "distance_to_the_next_conduction_band_eV": 0.55, "hole_mass_mₑ": 0.72, "hole_masses_by_direction_mₑ": {"in the ab plane": 0.91, "along c": 0.5}, "hole_density_of_states_mass_mₑ": 1.2, "effective_density_of_valence_states_at_300_K_per_cm3": 3.5e+19, "valence_top_at": "zone-boundary point k = (0.5, 0.5, 0)", "distance_to_the_next_valence_band_eV": 0.0}, "structure": {"cell": {"a": 6.505, "c": 11.218}, "sites": [["Cd", "4d", 0, 0.5, 0.25], ["Si", "2a", 0, 0, 0], ["Te", "8i", 0.2431, 0.2431, 0.1038]], "relaxed_in": "r²SCAN+rVV10", "starting_structure": "a calculated one, made by putting other elements into a structure from the Materials Project or the Crystallography Open Database and relaxing it with the learned potential PET-OMat"}, "ground_state": {"method": "r²SCAN+rVV10", "program": "dft", "energy_above_hull_meV_per_atom": 12, "magnetic_order": "none"}, "notes_on_the_results": {"notes": ["With spin–orbit coupling the valence top is at Γ, so the holes' masses may differ from these."]}, "run_times": {"this_property": ["r²SCAN+rVV10 single point with band energies, 2 runs (7 atoms, 36 k-points): 21 s (bands at 30 k-points) and 64 s (bands at 75 k-points) on 4 vCPUs (Intel Xeon).", "r²SCAN+rVV10 single point with band energies, 4 runs (7 atoms, 36 k-points): from 14 s (bands at 261 k-points) to 69 s (bands at 320 k-points) on 16 vCPUs (Intel Xeon), summing to 2.2 min.", "BoltzTraP2, band interpolation and Boltzmann transport (7 atoms, 5 bands, 516 irreducible k-points): 17 s on 4 vCPUs (AMD EPYC).", "Together these used 43 vCPU-minutes."]}}